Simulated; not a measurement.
{"series": "The coherent twin boundary on (1 1 1) in fcc Pt, by biaxial strain", "what_changes": "the biaxial strain", "about": "These values are gathered from the members' own records, and the series may have further members that aren't given here. A pair of members is compared in the methods that have both. The methods disagree on it if two put it in opposite orders, each by more than any stated margin, and it's otherwise too close to tell if one is within that margin. Signs are counted likewise. A percentage is null where the mean size is within the margin. Agreement between methods doesn't show that they're right.", "quantities": [{"quantity": "the fault's energy, in mJ/m²", "methods_and_checks": [{"for": ["−2% of biaxial strain", "+2% of biaxial strain"], "about": "r²SCAN relaxed a member in the DFT code, with plane waves and PAW, and any other functional is a single point on that structure, scaled to its own volume but for HSE06 and TASK. The strain lies in the fault's plane, and the crystal is free along the normal. Against measured intrinsic faults in eight fcc metals, three of them from compilations, the median error was 7% (11 mJ/m²) in r²SCAN, 9% in PBEsol and 21% in RPBE. Other stackings weren't checked, nor any hcp metal but Co. The effect of strain or of carriers hasn't been checked against measurements."}, {"for": ["none"], "about": "r²SCAN relaxed a member in the DFT code, with plane waves and PAW, and any other functional is a single point on that structure, scaled to its own volume but for HSE06 and TASK. Against measured intrinsic faults in eight fcc metals, three of them from compilations, the median error was 7% (11 mJ/m²) in r²SCAN, 9% in PBEsol and 21% in RPBE. Other stackings weren't checked, nor any hcp metal but Co."}], "members": [{"member": "−2% of biaxial strain", "r2SCAN": 116.0, "PBEsol": 114.0, "RPBE": 99.7, "LDA": 118.0}, {"member": "none", "r2SCAN": 163.0, "PBEsol": 155.0, "RPBE": 136.0, "LDA": 162.0}, {"member": "+2% of biaxial strain", "r2SCAN": 201.0, "PBEsol": 187.0, "RPBE": 164.0, "LDA": 195.0}], "agreement": {"margin": 2.0, "all methods": {"on_each_member's_sign": {"agree": 3, "disagree": 0}, "on_each_pair's_order": {"agree": 3, "disagree": 0}}, "PBEsol against r2SCAN": {"on_each_member's_sign": {"agree": 3, "disagree": 0}, "on_each_pair's_order": {"agree": 3, "disagree": 0}, "mean_difference": -8.0, "mean_absolute_difference_as_percent_of_the_mean_size": 5.0, "mean_absolute_difference_in_changes_between_members_as_percent_of_their_mean_size": 14.1}, "RPBE against r2SCAN": {"on_each_member's_sign": {"agree": 3, "disagree": 0}, "on_each_pair's_order": {"agree": 3, "disagree": 0}, "mean_difference": -26.8, "mean_absolute_difference_as_percent_of_the_mean_size": 16.7, "mean_absolute_difference_in_changes_between_members_as_percent_of_their_mean_size": 24.4}, "LDA against r2SCAN": {"on_each_member's_sign": {"agree": 3, "disagree": 0}, "on_each_pair's_order": {"agree": 3, "disagree": 0}, "mean_difference": -1.67, "mean_absolute_difference_as_percent_of_the_mean_size": 1.9, "mean_absolute_difference_in_changes_between_members_as_percent_of_their_mean_size": 9.4}}}]}